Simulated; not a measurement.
{"formula": "CuGeSiP3", "space_group": "Cm", "property": "surface energy and work function", "of": {"face": "(1 0 0)", "terminations": ["CuP, with SiP at 1.78 Å beneath it as cut", "GeP, with SiP at 1.93 Å beneath it as cut"]}, "method": {"name": "r²SCAN on a slab", "program": "dft", "known_error": "In our r²SCAN tests, work functions were 0.2 eV too low on average and up to 0.7 (37 faces of 16 crystals), and five elements' mean surface energies within 21% of measurement; compounds' are untested."}, "notes": ["The surface stress is rough: in our test on one face of a metal, it went from 0.8 to 1.9 N/m with the mesh and the thickness.", "The cut breaks 5.0 Cu–P (2.26 Å) and 5.0 Ge–P (2.30 Å) bonds per nm², for the two new faces together.", "The slab's two sides differ, so its energy and stress are their means, and any pair of numbers is in the order of the terminations.", "The slab is bare and stoichiometric. A learned potential (PET-OMat) chose its cut and starting positions, from which r²SCAN relaxed it, with its middle held. A reconstruction may have been missed, and no other thickness was tried."], "caution": "The crystal's structure or ground state is in some doubt; see the notes after the results.", "structure": {"cell": {"a": 12.36, "b": 3.73, "c": 5.319, "beta": 115.37}, "sites": [["Cu", "2a", 0, 0, 0], ["Ge", "2a", 0.3354, 0, 0.3246], ["Si", "2a", 0.6616, 0, 0.6485], ["P", "2a", 0.1611, 0, 0.9029], ["P", "2a", 0.5031, 0, 0.2412], ["P", "2a", 0.8335, 0, 0.5943]], "relaxed_in": "r²SCAN", "starting_structure": "a calculated one from the Open Quantum Materials Database", "slab": {"atoms": 18, "thickness_A": 16.8, "surface_cell": {"a": 3.73, "b": 5.32, "gamma": 90.0}}}, "values": {"mean_surface_energy_J_per_m2": 0.99, "work_function_eV": [5.51, 5.42], "mean_tensile_surface_stress_averaged_over_directions_N_per_m": 2.0, "outer_atoms_move_out_from_slab_middle_A": [{"Cu": -0.37, "P": 0.23}, {"P": 0.05, "Ge": 0.09}]}, "ground_state": {"method": "r²SCAN", "program": "dft", "energy_above_hull_meV_per_atom": 7, "magnetic_order": "none"}, "notes_on_the_results": {"notes": ["Another cut of this face gives 1.03 J/m², as the mean of its two sides.", "The remaining notes are on the crystal's structure and ground state.", "The ground state's bands, in r²SCAN, touch or overlap only slightly, and that functional can close a real gap."]}, "run_times": {"this_property": ["The learned potential PET-OMat, first guess at the structure, which DFT may not use (6 atoms): 12 s on 4 vCPUs (Intel Xeon).", "The learned potential PET-OMat, screening and relaxations of candidate slabs, 3 runs (at most 112 atoms): from 30 s (1 face) to 2.9 min (15 faces) on 16 vCPUs, summing to 4.0 min.", "r²SCAN relaxation in a fixed cell (36 atoms, 30 k-points, cell with vacuum, 6 steps): 92 s on 16 vCPUs (Intel Xeon).", "r²SCAN single point (36 atoms, 72 k-points, cell with vacuum): 2.0 min on 16 vCPUs (AMD EPYC).", "r²SCAN single point, 2 runs: 87 s (12 atoms, 1,008 k-points) and 2.1 min (6 atoms, 1,980 k-points) on 4 vCPUs.", "r²SCAN relaxation in a fixed cell (18 atoms, 70 k-points, cell with vacuum, 6 steps): 2.5 min on 4 vCPUs (Intel Xeon).", "r²SCAN relaxation in a fixed cell, 3 runs (cell with vacuum): from 32 s (18 atoms, 70 k-points, 5 steps) to 4.7 min (36 atoms, 30 k-points, 13 steps) on 16 vCPUs (Intel Xeon), summing to 6.1 min.", "r²SCAN single point (18 atoms, 165 k-points, cell with vacuum): 3.9 min on 4 vCPUs (AMD EPYC 7R43).", "r²SCAN single point, 5 runs: from 16 s (18 atoms, 165 k-points, cell with vacuum) to 2.9 min (36 atoms, 72 k-points, cell with vacuum) on 16 vCPUs, summing to 6.3 min.", "Together these used 6.0 vCPU-hours.", "These runs were for 5 cuts of its faces together."]}}